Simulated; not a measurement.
{"formula": "RhSbS", "space_group": "Pca2_1", "property": "lattice thermal conductivity", "of": {"temperature_K": 300}, "method": {"name": "the phonons' Boltzmann equation with three-phonon, four-phonon and isotope scattering, and wave-like tunnelling between branches, on forces from r²SCAN", "program": "The DFT code, phono3py 4.13 and FourPhonon 1.3, with our own scripts for the force constants", "known_error": "In our test of r²SCAN near 300 K on 44 crystals that are bonded in three dimensions, it lay typically 13% above single crystals' measured values and 50% above polycrystals', and one in ten was off by a factor of 2."}, "notes": ["The conductivity is a mean over directions, for the perfect lattice as it is at 0 K, whether or not that survives to this temperature.", "The force constants were fitted to the forces in 118 randomly displaced supercells, with Born charges found by perturbation theory with r²SCAN.", "The strongest bonds set the cubic forces' share, which says little of a loosely held atom.", "The carriers' medians are weighted by the heat that each mode carries, and that of the free path needn't be the product of the other two. These medians follow whichever modes still carry the heat, so more scattering can raise them.", "Branches are counted from the lowest at each wavevector.", "The phonons' mesh has 729 wavevectors, and a listed mode's share of the heat is that of all its equivalent wavevectors together. The modes nearest Γ also stand for the longer waves that the mesh misses, so their shares, and those of the lowest frequencies, depend on the mesh.", "The grains' walls are taken to scatter every phonon. The values by axis within one grain include tunnelling.", "The crystal is taken as perfectly ordered, and any mixing of its elements on one kind of site, as in a solid solution, would usually lower the conductivity, and greatly if their masses differ widely.", "Wavevectors q are in the reciprocal axes of the conventional cell.", "The values leave out spin–orbit coupling."], "caution": "The crystal's structure or ground state is in some doubt; see the notes after the results.", "structure": {"cell": {"a": 6.078, "b": 6.065, "c": 6.073}, "sites": [["Rh", "4a", 0.0073, 0.2353, 0], ["Sb", "4a", 0.1169, 0.6349, 0.1149], ["S", "4a", 0.1198, 0.1276, 0.3791]], "relaxed_in": "r²SCAN", "starting_structure": "a calculated one from the Alexandria database"}, "values": {"conductivity_W_per_m_K": 19, "conductivity_by_axis_W_per_m_K": {"a": 19, "b": 17, "c": 21}, "isotopically_pure_conductivity_W_per_m_K": 19, "conductivity_in_100_nm_grains_W_per_m_K": 8.6, "conductivity_by_axis_within_one_100_nm_grain_W_per_m_K": {"a": 8.7, "b": 7.1, "c": 9.9}, "frequency_below_which_heat_is_carried_in_100_nm_grains_cm-1": {"50%": 86, "90%": 147}, "percent_of_heat_by_the_lowest_three_branches_in_100_nm_grains": 65, "lattice_thermal_diffusivity_mm2_per_s": 9.4, "isochoric_heat_capacity_MJ_per_m3_K": 2.02, "heat_carriers": {"median_free_path_nm": 130, "median_speed_km_per_s": 2.9, "median_lifetime_ps": 38, "percent_of_heat_capacity_that_carries_half_the_heat": 1.3}, "frequency_below_which_heat_is_carried_cm-1": {"50%": 65, "90%": 126}, "percent_of_heat_by_frequency_cm-1": {"0 to 40": 24, "40 to 60": 20, "60 to 80": 24, "80 to 100": 12, "100 to 120": 7, "120 to 140": 7, "140 to 160": 3, "over 160": 3}, "percent_of_heat_by_branch": {"1": 28, "2": 26, "3": 27, "4": 4, "5": 3, "6": 1, "7 to 36": 11}, "modes_that_carry_the_most_heat": [{"branch": 3, "at": "q = (0, 1/9, 0)", "equivalent_wavevectors": 2, "frequency_cm-1": 36, "speed_km_per_s": 5.8, "lifetime_ps": 170, "percent_of_heat": 2.9}, {"branch": 3, "at": "q = (0, 0, 1/9)", "equivalent_wavevectors": 2, "frequency_cm-1": 36, "speed_km_per_s": 5.8, "lifetime_ps": 160, "percent_of_heat": 2.7}, {"branch": 3, "at": "q = (1/9, 0, 0)", "equivalent_wavevectors": 2, "frequency_cm-1": 36, "speed_km_per_s": 5.7, "lifetime_ps": 160, "percent_of_heat": 2.6}, {"branch": 3, "at": "q = (1/9, 1/9, 1/9)", "equivalent_wavevectors": 8, "frequency_cm-1": 56, "speed_km_per_s": 5.0, "lifetime_ps": 61, "percent_of_heat": 2.3}, {"branch": 2, "at": "q = (1/9, 1/9, 1/9)", "equivalent_wavevectors": 8, "frequency_cm-1": 37, "speed_km_per_s": 3.4, "lifetime_ps": 120, "percent_of_heat": 2.0}, {"branch": 1, "at": "q = (1/9, 1/9, 1/9)", "equivalent_wavevectors": 8, "frequency_cm-1": 36, "speed_km_per_s": 3.3, "lifetime_ps": 110, "percent_of_heat": 1.9}, {"branch": 3, "at": "q = (1/9, 1/9, 0)", "equivalent_wavevectors": 4, "frequency_cm-1": 47, "speed_km_per_s": 5.2, "lifetime_ps": 68, "percent_of_heat": 1.6}, {"branch": 3, "at": "q = (0, 1/9, 1/9)", "equivalent_wavevectors": 4, "frequency_cm-1": 47, "speed_km_per_s": 5.2, "lifetime_ps": 66, "percent_of_heat": 1.5}], "heat_capacity_weighted_anharmonic_linewidth_percent_of_frequency": 0.31, "cubic_forces_at_classical_thermal_displacements_percent_of_harmonic": 13, "four_phonon_percent_of_heat_carrying_phonons_scattering": 2, "tunnelling_percent_of_conductivity": 0}, "ground_state": {"method": "r²SCAN", "program": "dft", "energy_above_hull_meV_per_atom": 0, "magnetic_order": "none"}, "notes_on_the_results": {"notes": ["The conductivity would be 3% higher without four-phonon scattering, and 1% lower in the relaxation-time approximation.", "Our own correction for the longest sound waves, which phono3py's mesh samples poorly, gives 11% of the conductivity.", "By the fitted force constants, the lowest optical mode at Γ is 112 cm⁻¹, moving the atoms mostly along c, with 62% of its kinetic energy on Sb and 33% on Rh; and the lowest mode of the waves that double the cell, at q = (0, 1/2, 0), is 70 cm⁻¹, moving the atoms mostly along c, with 62% of its kinetic energy on Sb and 32% on Rh. A mode can be low because its atoms are heavy, so these shares needn't show which atom is held most loosely.", "A separate calculation of its harmonic spectrum, by frozen waves, found no imaginary mode at its own wavevectors.", "The remaining notes are on the crystal's structure and ground state.", "Without spin–orbit coupling, a narrow gap in r²SCAN of a compound of Sb, Te, Hg or Tl can be too wide as well as too narrow."]}, "run_times": {"this_property": ["Drawing of randomly displaced supercells: 2 s on 4 vCPUs (AMD EPYC).", "r²SCAN single point, 96 runs: from 5 s (36 atoms, 12 k-points) to 56 s (60 atoms, 18 k-points) on 16 vCPUs, summing to 24 min.", "r²SCAN single point, 26 runs: from 16 s (36 atoms, 2×2×2 k-mesh) to 50 s (48 atoms, 6 k-points) on 4 vCPUs (Intel Xeon), summing to 12 min.", "r²SCAN DFPT permittivity and Born charges with their ground state (12 atoms, 96 k-points, further k-points of its own for the field's response): 70 s on 16 vCPUs (Intel Xeon).", "phono3py and FourPhonon, phonon Boltzmann transport with three-phonon scattering and randomly sampled four-phonon processes, after a fit of force constants to given forces (12 atoms, 729 three-phonon q-points): 4.5 min on 16 vCPUs (AMD EPYC).", "Together these used 8.6 vCPU-hours."]}}